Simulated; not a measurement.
{"material": "amorphous SiO₂/largely crystalline HfO₂ with an oxide layer of 50% Bi and 50% Zr", "family": "dipole layers between amorphous silica and largely crystalline hafnia", "design": {"dopant": "Bi", "codopant": "Zr", "share": 50}, "added_cations_1e14_per_cm2": {"Bi": 3.63, "Zr": 3.63}, "method": "Learned potentials made this structure. NEP89 quenched the two films, and PET-MAD relaxed them, and then, with every mass set to 25 u, melted the middle of the stack at 5000 K, held it at 3200 K for 4.5 ps, cooled it to 1400 K in 9 ps and then to 100 K, and relaxed it. r²SCAN at 500 eV (PAW, Γ point, dipole correction) then relaxed it for up to 12 steps, towards 0.12 eV/Å. Atoms tagged 0 stayed where the potentials put them, and those tagged 2 moved as one body. The undoped stacks' and crystalline oxides' values were calculated beforehand in the DFT code, with the same PAW files. A threshold shift is the vacuum step of a blank, which is the same stack with a layer of HfO₂, less this stack's.", "check_against_measurements": "This method missed its check: for six elements, differences between mean shifts were 0.32 V off, where 0.25 was allowed and predicting no change gives 0.44. That supports a large change's direction, and not its size. The other quantities are unchecked. No measured shift was compared for Bi. No measured shift was compared for Zr.", "limits": "There is no silicon channel, gate metal or fixed charge, and the layer was put at the interface by hand. The potentials have no explicit long-range electrostatics. PET-MAD's energies favour large dipoles more than r²SCAN's do, so it probably exaggerates differences between layers. The slab's free faces can set its gap. The melt's height is fixed by an assumed volume for each oxide, which the added thickness mostly repeats.", "note": "This is one small glass. Its step scatters from glass to glass by 0.6 to 1.2 V, depending on the layer, so only the mean of many is a prediction. A state's shares are as the DFT code divides it among the atoms, and another division would give other shares.", "zero_of_the_shifts": "The blank only adds HfO₂ to HfO₂, which should shift nothing, yet its vacuum step lies 0.26 ± 0.05 V from that of the stack with no layer, for an unknown cause. So the zero of these shifts is unsure by about that much, and those from the blank were mostly more negative than the measured ones.", "threshold_shift_of_all_cells_V": {"mean": -0.333, "standard_error": 0.068, "cells": 127, "mean_from_the_stack_with_no_layer": -0.069}, "r2SCAN": {"vacuum_step_hafnia_less_silica_eV": -0.728, "slab_gap_eV": 3.495, "highest_filled_state_shares": {"O": 0.96, "Si": 0.0, "Hf": 0.03, "Zr": 0.01, "Bi": 0.0}, "lowest_empty_state_shares": {"O": 0.42, "Si": 0.02, "Hf": 0.04, "Zr": 0.13, "Bi": 0.4}, "threshold_shift_V": -0.363, "largest_force_left_eV_per_angstrom": 0.108, "dopants": {"Bi": {"effective_coordination_number": 3.61, "oxygen_bond_angstrom": 2.168, "share_of_its_oxygens_on_Si": 0.33, "share_of_its_oxygens_on_Hf": 0.53}, "Zr": {"effective_coordination_number": 4.98, "oxygen_bond_angstrom": 2.065, "share_of_its_oxygens_on_Si": 0.13, "share_of_its_oxygens_on_Hf": 0.83}}, "Si_O_Si_bridges": 45, "oxygens_on_one_Si": 6, "O_O_bonds": 0}, "structure_from_the_learned_potentials": {"cell_angstrom": [10.5, 10.5, 30.0], "elements": "O O O Si O O Si Si O O O O O O Si O O Si Si O O O Si O O Si Si Si Si O O O Si Si O O O O O O O O O Si O Si O O O O O O Si Si Si O Si O Si O Si O O Si O Si Si O O O O O O O Hf Hf O O O Hf O O O Hf O Hf Hf O O O O Hf O Hf O O Hf O Hf O Hf O O Hf O Hf O O O O O O Hf O O O O Hf Hf Hf O O O O O Hf O Hf O O O Hf Hf Hf O O Hf O Hf O O O O O O Zr O O O O Bi O O O Zr Bi O O Zr Bi O O O Bi O Zr", "tags": "0101010001001100011110011111000000101000011100110011001110000000111100112121111221111222211111112111122221221222211122112221111212112112212211211111111111111111111111", "positions_angstrom": [[1.491, 1.993, 9.039], [2.223, 4.207, 10.522], [9.067, 2.102, 5.533], [4.74, 9.251, 11.935], [9.126, 8.83, 7.691], [0.818, 8.278, 12.117], [10.117, 4.784, 8.415], [3.852, 3.66, 6.702], [1.049, 8.034, 7.757], [4.817, 8.717, 10.407], [8.272, 7.332, 5.69], [5.706, 0.946, 8.26], [7.432, 2.151, 9.946], [0.246, 10.154, 9.187], [5.2, 6.271, 7.316], [8.322, 10.027, 5.495], [3.523, 3.583, 8.262], [0.709, 0.942, 9.994], [0.403, 3.64, 14.269], [0.303, 4.104, 12.664], [8.798, 8.879, 11.945], [2.605, 4.09, 5.79], [10.39, 8.672, 8.693], [1.783, 0.381, 11.097], [9.439, 6.253, 11.998], [8.462, 2.109, 11.2], [7.579, 9.9, 11.642], [9.699, 4.691, 11.6], [1.323, 4.971, 6.164], [8.034, 4.657, 5.887], [4.728, 7.453, 6.311], [4.507, 6.543, 8.764], [7.152, 0.854, 9.011], [3.943, 8.838, 6.606], [2.628, 7.391, 10.424], [4.949, 4.838, 6.612], [10.06, 4.681, 10.018], [9.481, 3.463, 7.711], [6.614, 1.457, 5.814], [8.233, 0.871, 7.792], [0.058, 4.29, 5.425], [7.332, 10.08, 10.025], [3.304, 2.396, 19.09], [3.842, 7.871, 9.428], [1.112, 4.947, 7.792], [1.286, 8.006, 6.145], [9.962, 1.677, 10.722], [3.701, 2.109, 10.437], [4.82, 10.1, 6.18], [6.773, 6.34, 7.578], [8.477, 3.616, 11.82], [10.033, 7.71, 9.925], [9.26, 3.594, 6.094], [5.319, 1.043, 6.67], [2.697, 3.036, 9.515], [4.942, 9.664, 15.418], [3.064, 1.236, 11.651], [9.29, 6.03, 7.775], [9.034, 8.709, 6.066], [0.013, 8.662, 5.417], [8.076, 6.075, 6.694], [2.578, 8.879, 5.756], [1.52, 6.485, 5.667], [8.101, 0.973, 6.169], [6.289, 9.276, 12.405], [2.295, 7.575, 12.025], [9.88, 7.757, 11.53], [3.59, 8.349, 12.67], [3.565, 8.89, 8.185], [4.25, 2.17, 6.274], [4.224, 0.261, 12.164], [7.976, 0.897, 12.192], [6.904, 5.375, 23.877], [8.154, 7.341, 19.401], [4.192, 5.612, 23.977], [9.949, 0.681, 17.569], [4.865, 0.858, 17.496], [5.653, 8.506, 18.2], [5.434, 6.821, 20.027], [4.308, 1.709, 24.016], [8.216, 0.26, 24.019], [9.977, 10.062, 15.871], [0.044, 5.157, 22.024], [9.513, 8.08, 16.724], [1.896, 4.25, 14.608], [6.973, 7.302, 23.191], [1.41, 3.568, 22.408], [5.27, 7.325, 24.41], [10.49, 3.492, 23.996], [9.263, 2.582, 17.552], [2.693, 7.404, 15.788], [8.627, 2.455, 19.897], [2.566, 5.684, 18.594], [1.496, 7.379, 18.971], [8.211, 1.45, 21.672], [0.054, 8.897, 18.384], [9.566, 9.082, 23.812], [1.325, 1.127, 17.729], [4.382, 8.523, 20.364], [8.143, 6.598, 16.7], [6.398, 10.372, 18.532], [8.032, 8.06, 24.583], [8.319, 6.185, 22.046], [9.182, 5.112, 23.571], [5.699, 1.959, 22.583], [5.169, 2.886, 18.51], [2.722, 2.119, 22.935], [4.902, 5.399, 22.162], [1.715, 0.095, 20.421], [2.338, 5.025, 23.414], [2.987, 0.001, 24.176], [8.491, 9.016, 22.102], [6.394, 3.881, 22.429], [3.053, 8.712, 18.515], [4.684, 10.437, 19.841], [10.034, 4.646, 15.243], [10.265, 6.772, 24.057], [4.181, 8.939, 23.646], [6.526, 6.512, 18.166], [4.317, 8.241, 16.575], [4.639, 3.659, 24.491], [5.5, 0.02, 24.137], [8.027, 3.299, 23.475], [6.931, 1.912, 18.871], [10.324, 7.624, 14.93], [9.082, 5.63, 20.293], [5.201, 3.586, 20.496], [9.393, 1.804, 23.353], [5.105, 2.365, 14.204], [0.214, 0.354, 23.964], [7.97, 4.931, 18.613], [8.997, 9.082, 19.971], [6.836, 0.119, 22.511], [8.637, 4.432, 16.785], [2.257, 4.172, 20.672], [2.885, 7.352, 23.872], [1.695, 0.223, 22.443], [3.369, 9.404, 21.916], [1.302, 6.83, 22.665], [5.806, 8.773, 22.243], [0.344, 1.875, 21.894], [2.794, 7.115, 20.772], [0.844, 8.798, 22.779], [7.158, 9.937, 20.307], [6.999, 3.813, 16.067], [4.28, 1.09, 15.476], [7.828, 4.004, 20.99], [8.208, 9.656, 17.785], [0.077, 7.205, 20.434], [9.519, 0.624, 19.545], [2.988, 4.26, 12.511], [2.431, 0.486, 15.235], [4.229, 3.095, 16.603], [2.462, 2.187, 12.798], [1.205, 6.321, 15.246], [0.686, 0.167, 14.205], [0.41, 6.568, 17.282], [5.214, 4.903, 18.354], [2.815, 0.427, 18.903], [1.562, 3.707, 18.644], [2.07, 6.276, 12.966], [10.126, 3.898, 19.737], [10.482, 2.134, 14.552], [5.179, 4.256, 15.176], [5.441, 6.676, 16.42], [4.085, 5.257, 20.168]]}, "structure_after_r2SCAN": {"cell_angstrom": [10.5, 10.5, 30.0], "elements": "O O O Si O O Si Si O O O O O O Si O O Si Si O O O Si O O Si Si Si Si O O O Si Si O O O O O O O O O Si O Si O O O O O O Si Si Si O Si O Si O Si O O Si O Si Si O O O O O O O Hf Hf O O O Hf O O O Hf O Hf Hf O O O O Hf O Hf O O Hf O Hf O Hf O O Hf O Hf O O O O O O Hf O O O O Hf Hf Hf O O O O O Hf O Hf O O O Hf Hf Hf O O Hf O Hf O O O O O O Zr O O O O Bi O O O Zr Bi O O Zr Bi O O O Bi O Zr", "tags": "0101010001001100011110011111000000101000011100110011001110000000111100112121111221111222211111112111122221221222211122112221111212112112212211211111111111111111111111", "positions_angstrom": [[1.491, 1.993, 9.039], [2.304, 4.176, 10.562], [9.067, 2.102, 5.533], [4.812, 9.257, 11.89], [9.126, 8.83, 7.691], [0.867, 8.238, 12.088], [10.117, 4.784, 8.415], [3.852, 3.66, 6.702], [1.049, 8.034, 7.757], [4.881, 8.686, 10.376], [8.272, 7.332, 5.69], [5.706, 0.946, 8.26], [7.477, 2.147, 9.941], [0.251, 10.146, 9.203], [5.2, 6.271, 7.316], [8.322, 10.027, 5.495], [3.523, 3.583, 8.262], [0.747, 0.927, 10.006], [0.712, 3.698, 14.201], [0.382, 4.104, 12.639], [8.858, 8.883, 11.933], [2.605, 4.09, 5.79], [10.39, 8.672, 8.693], [1.89, 0.373, 11.047], [9.477, 6.239, 11.993], [8.5, 2.094, 11.206], [7.627, 9.887, 11.636], [9.77, 4.676, 11.606], [1.323, 4.971, 6.164], [8.034, 4.657, 5.887], [4.728, 7.453, 6.311], [4.507, 6.543, 8.764], [7.152, 0.854, 9.011], [3.943, 8.838, 6.606], [2.648, 7.412, 10.388], [4.949, 4.838, 6.612], [10.103, 4.67, 10.014], [9.481, 3.463, 7.711], [6.614, 1.457, 5.814], [8.233, 0.871, 7.792], [0.058, 4.29, 5.425], [7.348, 10.079, 10.021], [3.825, 2.572, 18.919], [3.866, 7.878, 9.416], [1.112, 4.947, 7.792], [1.286, 8.006, 6.145], [10.011, 1.64, 10.772], [3.785, 2.086, 10.309], [4.82, 10.1, 6.18], [6.773, 6.34, 7.578], [8.539, 3.605, 11.81], [10.039, 7.699, 9.914], [9.26, 3.594, 6.094], [5.319, 1.043, 6.67], [2.705, 3.033, 9.507], [5.318, 9.91, 15.212], [3.195, 1.232, 11.54], [9.29, 6.03, 7.775], [9.034, 8.709, 6.066], [0.013, 8.662, 5.417], [8.076, 6.075, 6.694], [2.578, 8.879, 5.756], [1.52, 6.485, 5.667], [8.101, 0.973, 6.169], [6.352, 9.21, 12.382], [2.354, 7.582, 11.989], [9.922, 7.741, 11.525], [3.592, 8.459, 12.614], [3.565, 8.89, 8.185], [4.25, 2.17, 6.274], [4.392, 0.302, 12.049], [7.977, 0.891, 12.19], [7.419, 5.585, 23.665], [8.731, 7.528, 19.118], [4.707, 5.822, 23.765], [10.424, 0.842, 17.376], [5.433, 1.131, 17.254], [6.121, 8.716, 17.985], [6.002, 7.036, 19.834], [4.823, 1.92, 23.805], [8.731, 0.471, 23.807], [10.49, 10.148, 15.728], [0.55, 5.35, 21.8], [9.982, 8.204, 16.601], [2.247, 4.258, 14.425], [7.488, 7.513, 22.979], [1.925, 3.778, 22.196], [5.785, 7.535, 24.198], [11.004, 3.702, 23.784], [9.646, 2.71, 17.4], [3.2, 7.46, 15.594], [9.142, 2.642, 19.694], [3.087, 5.92, 18.393], [2.02, 7.614, 18.796], [8.723, 1.63, 21.465], [0.546, 9.1, 18.21], [10.081, 9.293, 23.6], [1.764, 1.392, 17.609], [4.98, 8.763, 20.192], [8.617, 6.705, 16.509], [6.907, 10.582, 18.302], [8.547, 8.271, 24.372], [8.834, 6.395, 21.834], [9.697, 5.322, 23.359], [6.214, 2.169, 22.372], [5.675, 3.099, 18.326], [3.237, 2.329, 22.723], [5.417, 5.609, 21.95], [2.203, 0.232, 20.208], [2.853, 5.235, 23.202], [3.502, 0.211, 23.964], [9.006, 9.226, 21.89], [6.909, 4.091, 22.217], [3.524, 8.951, 18.207], [5.17, 10.651, 19.59], [10.466, 4.749, 15.215], [10.78, 6.982, 23.845], [4.696, 9.149, 23.434], [7.003, 6.73, 17.958], [4.753, 8.459, 16.372], [5.154, 3.87, 24.279], [6.015, 0.23, 23.925], [8.542, 3.509, 23.263], [7.404, 2.094, 18.761], [10.811, 7.7, 14.824], [9.607, 5.82, 20.09], [5.732, 3.824, 20.275], [9.908, 2.014, 23.142], [5.273, 2.754, 13.969], [0.729, 0.565, 23.752], [8.39, 5.092, 18.466], [9.496, 9.269, 19.796], [7.351, 0.329, 22.299], [9.004, 4.544, 16.662], [2.784, 4.396, 20.458], [3.4, 7.563, 23.66], [2.21, 0.433, 22.231], [3.909, 9.644, 21.703], [1.816, 7.04, 22.453], [6.321, 8.984, 22.032], [0.85, 2.093, 21.662], [3.362, 7.367, 20.543], [1.358, 9.009, 22.568], [7.617, 10.067, 20.081], [7.314, 3.954, 15.981], [4.696, 1.369, 15.301], [8.394, 4.188, 20.809], [8.683, 9.837, 17.548], [0.614, 7.415, 20.276], [9.984, 0.777, 19.344], [3.336, 4.234, 12.446], [2.864, 0.699, 15.216], [4.568, 3.338, 16.464], [2.648, 2.201, 12.696], [1.652, 6.388, 15.172], [1.177, 0.301, 14.111], [0.89, 6.737, 17.186], [5.663, 5.134, 18.128], [3.287, 0.618, 18.698], [2.11, 3.925, 18.419], [2.3, 6.261, 12.899], [10.643, 4.119, 19.451], [10.836, 2.194, 14.584], [5.516, 4.598, 15.131], [5.938, 6.918, 16.204], [4.599, 5.501, 19.962]]}, "run_times": ["melt and quench of 2 cells with the learned potential PET-MAD, 64 runs (166 atoms): 2,964 to 5,564 s each on 4 vCPUs (AMD EPYC).", "r²SCAN relaxation, 128 runs (166 atoms): 110 to 725 s each on 16 vCPUs (AMD EPYC, Intel Xeon).", "HSE06 single point, 4 runs (166 atoms): 494 to 808 s each on 16 vCPUs (AMD EPYC, Intel Xeon)."]}